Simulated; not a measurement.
{"formula": "CuFeIrO6", "space_group": "P-31c", "property": "band gap", "method": {"name": "HSE06, without phonons or spin–orbit coupling", "program": "dft", "known_error": "In our tests on 44 magnetic insulators of 3d metals, HSE06 missed the measured gap, mostly an edge of absorption, by 0.7 eV on average, and was usually too wide."}, "notes": ["The least direct gap is taken within one spin.", "HSE06 with spin–orbit coupling isn't set up here for magnets.", "Spin–orbit coupling, which is left out, may change this gap.", "An atomic sphere holds only a third to three quarters of a 4d or 5d ion's spin.", "The remaining notes are on the crystal's structure and ground state.", "r²SCAN binds monovalent Cu in oxides too weakly against divalent Cu and the metal, by about 0.1 eV for each Cu atom in our test against measurement. So it makes Cu₂O unstable against CuO and Cu, though the real one is stable.", "The magnetic orders were compared without spin–orbit coupling, which is strong on Ir, and can change which is lowest.", "r²SCAN+U can choose the wrong magnetic order, or give one to a crystal that really has none."], "caution": "Some of these results are doubtful; see the notes after them.", "values": {"band_gap_eV": 0.54, "gap_type": "between opposite spins", "valence_top_at": "K", "conduction_bottom_at": "M", "least_direct_gap_eV": 0.67, "least_direct_gap_at": "M", "band_gap_with_spin_orbit_eV": null, "sizes_of_the_largest_moments_within_atomic_spheres_μB": {"Fe": 3.89, "Ir": 1.08, "Cu": 0.97, "O": 0.19}}, "structure": {"cell": {"a": 4.974, "c": 8.605}, "sites": [["Cu", "2b", 0, 0, 0], ["Fe", "2c", "1/3", "2/3", 0.25], ["Ir", "2d", "2/3", "1/3", 0.25], ["O", "12i", 0.0062, 0.3472, 0.6275]], "relaxed_in": "r²SCAN+U (U = 2.5 eV on Fe)", "starting_structure": "a calculated one from the Alexandria database"}, "ground_state": {"method": "r²SCAN+U", "program": "dft", "energy_above_hull_meV_per_atom": 130, "band_gap_eV": 0.0, "band_gap_with_spin_orbit_eV": 0.0, "magnetic_order": "ferrimagnetic"}, "notes_on_the_results": {"notes": ["The valence top is in the majority spin, and the conduction bottom in the other.", "HSE06 can hold up moments and open a false gap in a compound of a 4d or 5d metal that is really a metal, as many ruthenates and molybdates are.", "The structure was relaxed as a metal's, since r²SCAN+U leaves it no gap.", "The remaining notes are on the crystal's structure and ground state.", "The crystal comes out as a metal with its U, which suits insulators: a U favours moments, and an order of charges or orbitals that would open a gap can be missed.", "Spin–orbit coupling takes the ground state's density of states at the Fermi level from 0.31 to 0.45 per eV per atom."]}, "run_times": {"this_property": ["HSE06 single point with band energies, 3 runs (18 atoms, 96 k-points, spin-polarised): from 1.7 min (bands at 7 k-points) to 1.9 min (bands at 5 k-points) on 16 vCPUs (AMD EPYC), summing to 5.5 min.", "PBEsol+U single point, 7 runs (18 atoms, 18 k-points, spin-polarised): 9 to 20 s each on 4 vCPUs (AMD EPYC), summing to 85 s.", "PBEsol+U search for the lowest filling of the orbitals (18 atoms, 18 k-points, spin-polarised, light settings): 1.7 min on 4 vCPUs (AMD EPYC).", "Together these used 1.7 vCPU-hours."]}}